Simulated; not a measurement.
{"formula": "Ca2Fe2O5", "space_group": "Pnma", "property": "the elastic constants, and the bulk, shear and Young's moduli", "method": {"name": "small strains, starting from the crystal as relaxed in revPBE+D3", "program": "our DFT code", "run_in": "revPBE+D3", "as_run": ["Our DFT code strained the relaxed crystal, in revPBE+D3."], "in_general": "The cell is strained slightly along each independent direction, its atoms are relaxed, and the elastic constants are read from the stresses, in the ground state's own method and magnetic order. The moduli are Hill's means for a dense polycrystal at 0 K. They say how a perfect crystal gives at first, and nothing of when it yields or breaks. Our DFT code, VASP or ABINIT gives the forces and stresses, and our own scripts fit the constants to them. Outside our DFT code they also relax the atoms, and they correct VASP's stress for its cutoff."}, "notes": ["Our DFT code strained the relaxed crystal, in revPBE+D3."], "structure": {"cell": {"a": 5.453, "b": 14.74, "c": 5.556}, "sites": [["Ca", "8d", 0.034, 0.1101, 0.483], ["Fe", "4a", 0, 0, 0], ["Fe", "4c", 0.0536, 0.25, 0.9401], ["O", "4c", 0.3956, 0.25, 0.8683], ["O", "8d", 0.029, 0.6407, 0.9209], ["O", "8d", 0.2227, 0.5196, 0.2766]], "relaxed_in": "revPBE+D3", "starting_structure": "a measured one from the Crystallography Open Database"}, "values": {"bulk_modulus_in_GPa": 122, "shear_modulus_in_GPa": 49, "Young's_modulus_in_GPa": 130}, "notes_on_the_results": {"notes": ["Elastic constants in GPa (atoms relaxed under strains of about 1%, x along a and y in the plane of a and b): C₁₁ = 183, C₁₂ = 88.6, C₁₃ = 85.7, C₂₂ = 180, C₂₃ = 97.1, C₃₃ = 193, C₄₄ = 58.3, C₅₅ = 39.4, C₆₆ = 55.5.", "A polycrystal, by Hill's mean: bulk modulus 122 GPa, shear modulus 49.1 GPa, Young's modulus 130 GPa, Poisson's ratio 0.32."]}, "run_times": {"this_calculation": ["Our DFT code, revPBE+D3 relaxation in a fixed cell for the elastic constants, 4 runs (36 atoms, 400 k-points, spin-polarised): from 6.8 min (2 steps) to 84 min (6 steps) on 16 vCPUs, summing to 2.4 h.", "Our DFT code, revPBE+D3 relaxation in a fixed cell for the elastic constants, 3 runs (36 atoms, 400 k-points, spin-polarised): from 9.5 min to 14 min (both of those: 6 steps) on 32 vCPUs, summing to 36 min.", "Together these used 57 vCPU-hours."]}}